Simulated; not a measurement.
{"formula": "MgGaAlGe", "space_group": "Pm", "property": "Bader charges", "method": {"name": "r²SCAN, with Bader's analysis of the density", "program": "our DFT code", "known_error": "In our tests on over 100 crystals, our DFT code's and VASP's mean charges of an element differed by 0.01 e in the median, and by about 0.3 e at most, in perchlorates, where our DFT code's match a calculation with all the electrons."}, "notes": ["A Bader charge is not an oxidation state: in a salt it's usually smaller, and in an alloy it also counts how the atoms share the space.", "Our own script averages the atoms' charges, and gives any maximum of the density on a bond between two like atoms of a non-metal or metalloid to those atoms.", "Electrons between the atoms, as in an electride, count as an atom's unless the density has a maximum there."], "structure": {"cell": {"a": 4.406, "b": 3.213, "c": 5.582, "beta": 110.64}, "sites": [["Mg", "1a", 0, 0, 0], ["Ga", "1a", 0.0727, 0, 0.5152], ["Al", "1b", 0.535, 0.5, 0.4231], ["Ge", "1b", 0.4625, 0.5, 0.9064]], "relaxed_in": "r²SCAN", "starting_structure": "a calculated one from the Alexandria database"}, "values": {"mean_charges_e": {"Mg": 1.57, "Ga": -0.88, "Al": 0.82, "Ge": -1.51}, "mean_basin_volumes_Å3": {"Mg": 6.4, "Ga": 23.7, "Al": 14.8, "Ge": 29.0}}, "ground_state": {"method": "r²SCAN", "program": "our DFT code", "energy_above_hull_meV_per_atom": 175, "magnetic_order": "none"}, "run_times": {"this_property": ["Our DFT code, r²SCAN single point with Bader charges (4 atoms, 2,688 k-points): 14 s on 16 vCPUs (Intel Xeon)."]}}